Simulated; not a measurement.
{"series": "F on the dangling bonds in a stack of SiO₂ on Si(001) (model 4)", "what_changes": "the site", "about": "These values are gathered from the members' own records, and the series may have further members that aren't given here. A pair of members is compared in the methods that have both. The methods disagree on it if two put it in opposite orders, each by more than any stated margin, and it's otherwise too close to tell if one is within that margin. Signs are counted likewise. A percentage is null where the mean size is within the margin. Agreement between methods doesn't show that they're right.", "quantities": [{"quantity": "the binding energy against the free atoms or radicals, in eV, with the Fermi level at mid-gap in Si", "methods_and_checks": ["Plane-wave PAW DFT, with waves that fade out about a cutoff of 510 eV and end at 561, the one k-point (¼, ¼, ¼) and 0.01 eV of Gaussian smearing. The meta-GGA r²SCAN and the screened hybrid HSE06 each relaxed all the atoms, at a fixed lattice. The learned potential PET-MAD proposed the forms. Each defect is in its lowest held charge, and a group such as OH is whole unless a note says otherwise. A layer's band edges are calculated apart, in the same functional on a k-mesh, and lined up by the potential at its inner atoms. They are the bulk material's, and lack a thin layer's confinement, though a monolayer's are those of the lone sheet. A crystal's have r²SCAN's shift from spin–orbit coupling, which nothing else has, and a glass's lie in the tails of its bands. Against 10 measured activation energies of H₂'s reaction with dangling bonds and of the H's loss, with zero-point terms, HSE06 was 0.35 eV off on average (16% of their size). That missed our marks, but beat predicting no change between like cases. The others' mean misses were: HISS 0.36 eV (17%), r²SCAN 0.39 eV (18%). At the Si and Ge of a channel, its barriers counted from H₂ in the gas were on average 0.33 eV too low (21%), and its energies to free an H atom 0.48 eV too high (18%). Some of the measured barriers count from H₂ dissolved in the oxide, which could move that first error by 0.1 eV (6%) either way. Those are all in Si, SiGe, SiC or SiO₂, and no other material's, passivant's or step's energy was checked. r²SCAN's anharmonic X–H stretches were on average 2.6% from 12 measured ones, some of them on free surfaces. That failed our check, as it did no better between like cases than predicting no change. Against 10 measured levels of dangling bonds at Si and SiC under SiO₂, HSE06 was 0.58 eV off on average (28% of the gap). That failed our check, as it did no better between like cases than predicting no change. On Si its +1/0 levels were on average 0.31 eV too low (28%), and its 0/−1 levels 0.13 eV too high (12%). On SiC those of a C adatom over a second-layer C, which may not be the measured centre, were 2.01 eV too high (62%). Against 46 measured levels of main-group defects in bulk crystals, placed in the middle of such stacks' channels, HSE06 gave a value for 43, and was 0.13 eV off on average (7% of the gap). That missed our marks, but beat predicting no change between like cases. Against 24 measured levels of transition metals placed likewise, HSE06 was 0.18 eV off on average (13% of the gap). That passed our check. Against 9 measured levels in insulators, which are less surely assigned, HSE06 gave a value for 7, and was 0.54 eV off on average (8% of the insulator's calculated gap), mostly too low. That missed our marks, but beat predicting no change between like cases. Against 36 measured valence offsets at insulators, HSE06 was 0.73 eV off on average (36% of their size), mostly too low. That missed our marks, but beat predicting no change between like cases. HSE06's isotropic hyperfine couplings were a median of 22% from 9 measured ones. That missed our marks, but beat predicting no change between like cases. For SiO₂ on Si(001) (model 4), the HSE06 barrier for holes from Si into amorphous SiO₂, as a mean over its interfaces, is 0.81 eV (18%) under the median of 4 laboratories' measurements. For SiO₂ on Si(001) (model 4), the HSE06 barrier for electrons from the valence edge of Si into amorphous SiO₂, as a mean over its interfaces, is 0.43 eV (10%) under the median of 2 laboratories' measurements."], "members": [{"member": "a dangling bond on Si, backed by three O, at H124, 3.8 Å into the amorphous SiO₂ from interface 1, Si(001) under SiO₂", "note": "At mid-gap HSE06 has the charge +1 when bare, and 0 with the passivant. The stack was built round an H atom at this site, so a larger passivant may have less room than one that was there as the insulator grew.", "HSE06": 6.23, "HISS": 6.33, "r²SCAN": 6.59}, {"member": "a dangling bond on Si, backed by three O, at H128, 3.3 Å into the amorphous SiO₂ from interface 1, Si(001) under SiO₂", "note": "At mid-gap HSE06 has the charge +1 when bare, and 0 with the passivant. The stack was built round an H atom at this site, so a larger passivant may have less room than one that was there as the insulator grew.", "HSE06": 6.64, "HISS": 6.81, "r²SCAN": 6.96}], "agreement": {"margin": 0.05, "all methods": {"on_each_member's_sign": {"agree": 2, "disagree": 0}, "on_each_pair's_order": {"agree": 1, "disagree": 0}}, "HISS against HSE06": {"on_each_member's_sign": {"agree": 2, "disagree": 0}, "on_each_pair's_order": {"agree": 1, "disagree": 0}, "mean_difference": 0.135, "mean_absolute_difference_as_percent_of_the_mean_size": 2.1, "mean_absolute_difference_in_changes_between_members_as_percent_of_their_mean_size": 17.1}, "r²SCAN against HSE06": {"on_each_member's_sign": {"agree": 2, "disagree": 0}, "on_each_pair's_order": {"agree": 1, "disagree": 0}, "mean_difference": 0.34, "mean_absolute_difference_as_percent_of_the_mean_size": 5.3, "mean_absolute_difference_in_changes_between_members_as_percent_of_their_mean_size": 9.8}}}, {"quantity": "the energy that passivation takes up, in eV, with atoms exchanged with their elements and the Fermi level at mid-gap in Si", "methods_and_checks": ["Plane-wave PAW DFT, with waves that fade out about a cutoff of 510 eV and end at 561, the one k-point (¼, ¼, ¼) and 0.01 eV of Gaussian smearing. The meta-GGA r²SCAN and the screened hybrid HSE06 each relaxed all the atoms, at a fixed lattice. The learned potential PET-MAD proposed the forms. Each defect is in its lowest held charge, and a group such as OH is whole unless a note says otherwise. A layer's band edges are calculated apart, in the same functional on a k-mesh, and lined up by the potential at its inner atoms. They are the bulk material's, and lack a thin layer's confinement, though a monolayer's are those of the lone sheet. A crystal's have r²SCAN's shift from spin–orbit coupling, which nothing else has, and a glass's lie in the tails of its bands. Against 10 measured activation energies of H₂'s reaction with dangling bonds and of the H's loss, with zero-point terms, HSE06 was 0.35 eV off on average (16% of their size). That missed our marks, but beat predicting no change between like cases. The others' mean misses were: HISS 0.36 eV (17%), r²SCAN 0.39 eV (18%). At the Si and Ge of a channel, its barriers counted from H₂ in the gas were on average 0.33 eV too low (21%), and its energies to free an H atom 0.48 eV too high (18%). Some of the measured barriers count from H₂ dissolved in the oxide, which could move that first error by 0.1 eV (6%) either way. Those are all in Si, SiGe, SiC or SiO₂, and no other material's, passivant's or step's energy was checked. r²SCAN's anharmonic X–H stretches were on average 2.6% from 12 measured ones, some of them on free surfaces. That failed our check, as it did no better between like cases than predicting no change. Against 10 measured levels of dangling bonds at Si and SiC under SiO₂, HSE06 was 0.58 eV off on average (28% of the gap). That failed our check, as it did no better between like cases than predicting no change. On Si its +1/0 levels were on average 0.31 eV too low (28%), and its 0/−1 levels 0.13 eV too high (12%). On SiC those of a C adatom over a second-layer C, which may not be the measured centre, were 2.01 eV too high (62%). Against 46 measured levels of main-group defects in bulk crystals, placed in the middle of such stacks' channels, HSE06 gave a value for 43, and was 0.13 eV off on average (7% of the gap). That missed our marks, but beat predicting no change between like cases. Against 24 measured levels of transition metals placed likewise, HSE06 was 0.18 eV off on average (13% of the gap). That passed our check. Against 9 measured levels in insulators, which are less surely assigned, HSE06 gave a value for 7, and was 0.54 eV off on average (8% of the insulator's calculated gap), mostly too low. That missed our marks, but beat predicting no change between like cases. Against 36 measured valence offsets at insulators, HSE06 was 0.73 eV off on average (36% of their size), mostly too low. That missed our marks, but beat predicting no change between like cases. HSE06's isotropic hyperfine couplings were a median of 22% from 9 measured ones. That missed our marks, but beat predicting no change between like cases. For SiO₂ on Si(001) (model 4), the HSE06 barrier for holes from Si into amorphous SiO₂, as a mean over its interfaces, is 0.81 eV (18%) under the median of 4 laboratories' measurements. For SiO₂ on Si(001) (model 4), the HSE06 barrier for electrons from the valence edge of Si into amorphous SiO₂, as a mean over its interfaces, is 0.43 eV (10%) under the median of 2 laboratories' measurements."], "members": [{"member": "a dangling bond on Si, backed by three O, at H124, 3.8 Å into the amorphous SiO₂ from interface 1, Si(001) under SiO₂", "note": "At mid-gap HSE06 has the charge +1 when bare, and 0 with the passivant. The stack was built round an H atom at this site, so a larger passivant may have less room than one that was there as the insulator grew.", "HSE06": -5.45, "HISS": -5.69, "r²SCAN": -5.74}, {"member": "a dangling bond on Si, backed by three O, at H128, 3.3 Å into the amorphous SiO₂ from interface 1, Si(001) under SiO₂", "note": "At mid-gap HSE06 has the charge +1 when bare, and 0 with the passivant. The stack was built round an H atom at this site, so a larger passivant may have less room than one that was there as the insulator grew.", "HSE06": -5.87, "HISS": -6.17, "r²SCAN": -6.1}], "agreement": {"margin": 0.05, "all methods": {"on_each_member's_sign": {"agree": 2, "disagree": 0}, "on_each_pair's_order": {"agree": 1, "disagree": 0}}, "HISS against HSE06": {"on_each_member's_sign": {"agree": 2, "disagree": 0}, "on_each_pair's_order": {"agree": 1, "disagree": 0}, "mean_difference": -0.27, "mean_absolute_difference_as_percent_of_the_mean_size": 4.8, "mean_absolute_difference_in_changes_between_members_as_percent_of_their_mean_size": 14.3}, "r²SCAN against HSE06": {"on_each_member's_sign": {"agree": 2, "disagree": 0}, "on_each_pair's_order": {"agree": 1, "disagree": 0}, "mean_difference": -0.26, "mean_absolute_difference_as_percent_of_the_mean_size": 4.6, "mean_absolute_difference_in_changes_between_members_as_percent_of_their_mean_size": 14.3}}}]}